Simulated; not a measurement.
{"formula": "K2NaInCl6", "space_group": "P2_1/c", "property": "electric field gradients and quadrupole couplings", "method": {"name": "r²SCAN+rVV10", "program": "dft", "known_error": "In our tests on 74 crystals, 83 quadrupole couplings of various elements lay typically 10% from the measured ones, and within 25% four times in five, though small ones can be far off."}, "notes": ["The gradients are for atoms at rest. Vzz is the tensor's principal value of largest size. A coupling is the size of eQVzz/h, for the isotope's tabulated quadrupole moment Q (Stone, IAEA, INDC(NDS)-0833, 2021). A site's number counts its element's sites in the structure's order.", "Spin–orbit coupling is left out, which can move the gradients at and beside In. In our tests it moved some heavy elements' by next to nothing, and Bi's in Bi₂Se₃ by over half.", "The remaining notes are on the crystal's structure and ground state.", "The gap of a halide in r²SCAN+rVV10 is typically 25 to 35% too narrow, by our tests."], "caution": "Some of these results are doubtful; see the notes after them.", "values": {"sites": {"K": {"Vzz_1e21_V_per_m2": -0.69, "asymmetry": 0.16, "isotope": "39K", "quadrupole_coupling_size_MHz": 1.0, "highest_NQR_line_MHz": 0.504}, "Na": {"Vzz_1e21_V_per_m2": 0.138, "asymmetry": 0.85, "isotope": "23Na", "quadrupole_coupling_size_MHz": 0.347, "highest_NQR_line_MHz": 0.193}, "In": {"Vzz_1e21_V_per_m2": 0.88, "asymmetry": 0.76, "isotope": "115In", "quadrupole_coupling_size_MHz": 16.3, "highest_NQR_line_MHz": 2.59}, "Cl1": {"Vzz_1e21_V_per_m2": 11.1, "asymmetry": 0.04, "Vzz_axis": "towards a neighbouring In", "isotope": "35Cl", "quadrupole_coupling_size_MHz": 22.0, "highest_NQR_line_MHz": 11.0}, "Cl2": {"Vzz_1e21_V_per_m2": 11.3, "asymmetry": 0.1, "Vzz_axis": "towards a neighbouring In", "isotope": "35Cl", "quadrupole_coupling_size_MHz": 22.4, "highest_NQR_line_MHz": 11.2}, "Cl3": {"Vzz_1e21_V_per_m2": 11.5, "asymmetry": 0.12, "Vzz_axis": "towards a neighbouring In", "isotope": "35Cl", "quadrupole_coupling_size_MHz": 22.8, "highest_NQR_line_MHz": 11.4}}}, "structure": {"cell": {"a": 7.017, "b": 7.377, "c": 12.298, "beta": 124.53}, "sites": [["K", "4e", 0.2266, 0.0739, 0.7508], ["Na", "2a", 0, 0, 0], ["In", "2d", 0.5, 0, 0.5], ["Cl", "4e", 0.1596, 0.1864, 0.4545], ["Cl", "4e", 0.2725, 0.7104, 0.4551], ["Cl", "4e", 0.3512, 0.0173, 0.26]], "relaxed_in": "r²SCAN+rVV10", "starting_structure": "a calculated one from the Alexandria database"}, "ground_state": {"method": "r²SCAN+rVV10", "program": "dft", "energy_above_hull_meV_per_atom": 0, "magnetic_order": "none"}, "notes_on_the_results": {"notes": ["By Löwdin's projections, Cl1's p orbital along the axis of Vzz holds 1.73 electrons, and the two across it 1.94 each on average; Cl2's p orbital along the axis of Vzz holds 1.73 electrons, and the two across it 1.94 each on average; Cl3's p orbital along the axis of Vzz holds 1.72 electrons, and the two across it 1.94 each on average. These counts move charge from anions to cations, so they compare only between sites with like neighbours, and to about 0.03 electron. In our tests such counts followed large changes of a gradient, but not always those of about 10%.", "Where the asymmetry is near 1, Vzz's sign and axis say little.", "The remaining notes are on the crystal's structure and ground state.", "Learned potentials relaxed some other structures of this formula and put them higher, and DFT didn't calculate them, so one may still be lower."]}, "run_times": {"this_property": ["r²SCAN+rVV10 single point with electric field gradients (20 atoms, 72 k-points): 21 s on 16 vCPUs (Intel Xeon).", "r²SCAN+rVV10 single point (20 atoms, 72 k-points): 29 s on 16 vCPUs (Intel Xeon).", "Together these used 13 vCPU-minutes."]}}